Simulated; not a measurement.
{"formula": "Sr3Ta4O12", "space_group": "Im-3", "property": "surface energy and work function", "of": {"face": "(1 0 0)", "terminations": ["2 O, with Ta4O4 at 0.09 Å beneath it as cut", "Sr3O4, with 2 O at 1.90 Å beneath it as cut"]}, "method": {"name": "r²SCAN on a slab", "program": "dft", "known_error": "In our r²SCAN tests, work functions were 0.2 eV too low on average and up to 0.7 (37 faces of 16 crystals), and five elements' mean surface energies within 21% of measurement; compounds' are untested."}, "notes": ["The surface stress is rough: in our test on one face of a metal, it went from 0.8 to 1.9 N/m with the mesh and the thickness.", "The cut breaks 18.8 Sr–O (2.76 to 2.89 Å) and 6.3 Ta–O (2.00 Å) bonds per nm², for the two new faces together.", "The slab's two sides differ, so its energy and stress are their means, and any pair of numbers is in the order of the terminations.", "The slab is bare and stoichiometric. A learned potential (PET-OMat) chose its cut and starting positions, from which r²SCAN relaxed it, with its middle held. A reconstruction may have been missed, and no other thickness was tried.", "The values leave out spin–orbit coupling."], "caution": "Some of these results are doubtful; see the notes after them.", "structure": {"cell": {"a": 7.988}, "sites": [["Sr", "6b", 0, 0.5, 0.5], ["Ta", "8c", 0.25, 0.25, 0.25], ["O", "24g", 0, 0.2496, 0.2619]], "relaxed_in": "r²SCAN", "starting_structure": "a calculated one from the Alexandria database", "slab": {"atoms": 57, "thickness_A": 12.0, "surface_cell": {"a": 7.99, "b": 7.99, "gamma": 90.0}}}, "values": {"mean_surface_energy_J_per_m2": 1.25, "work_function_eV": [1.94, 1.22], "mean_tensile_surface_stress_averaged_over_directions_N_per_m": 1.8, "outer_atoms_move_out_from_slab_middle_A": [{"O": -0.01}, {"O": -0.06, "Sr": {"least": -0.25, "greatest": -0.15}}]}, "ground_state": {"method": "r²SCAN", "program": "dft", "energy_above_hull_meV_per_atom": 26, "magnetic_order": "none"}, "notes_on_the_results": {"notes": ["A work function as low as this is doubtful, and the real one is probably higher.", "The final run, on a finer mesh than the relaxation's, leaves forces of up to 0.08 eV/Å, so the moves are rough."]}, "run_times": {"this_property": ["The learned potential PET-OMat, first guess at the structure, which DFT may not use (19 atoms): 11 s on 4 vCPUs (AMD EPYC).", "The learned potential PET-OMat, screening and relaxations of candidate slabs, 4 runs: from 95 s (at most 112 atoms, 1 face) to 4.5 min (at most 112 atoms, 7 faces) on 16 vCPUs (AMD EPYC), summing to 11 min.", "r²SCAN relaxation in a fixed cell, 2 runs (cell with vacuum): 48 s (57 atoms, 25 k-points, 7 steps) and 3.9 min (95 atoms, 15 k-points, 8 steps) on 16 vCPUs.", "r²SCAN single point, 2 runs (49 k-points, cell with vacuum): 5 s (57 atoms) and 9 s (95 atoms) on one H100 GPU.", "r²SCAN single point, 2 runs (19 atoms): 1.8 min (833 k-points) and 3.9 min (1,274 k-points) on 4 vCPUs.", "r²SCAN relaxation in a fixed cell, 3 runs (cell with vacuum): from 71 s (38 atoms, 36 k-points, 9 steps) to 6.2 min (95 atoms, 15 k-points, 11 steps) on 16 vCPUs (AMD EPYC), summing to 10 min.", "r²SCAN single point, 5 runs: from 52 s (38 atoms, 64 k-points, cell with vacuum) to 5.0 min (95 atoms, 35 k-points, cell with vacuum) on 16 vCPUs (AMD EPYC), summing to 9.3 min.", "Together these used 9.8 vCPU-hours and 14 s of an H100.", "These runs were for 5 cuts of its faces together."]}}